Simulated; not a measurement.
{"formula": "MgIrSi2", "space_group": "Cmcm", "property": "relaxed structure and formation energy", "method": {"name": "r²SCAN", "program": "dft", "known_error": "On alloys and other crystals with few anions or none in our tests, it missed measured formation enthalpies by 0.05 eV per atom and volumes by 1.5% on average. Its competing phases and elements may have used any of our builds. Put on one zero, their energies agreed within 0.13 meV per atom in nine of ten, but about one magnetic run in fifty ended in another state."}, "notes": ["A learned potential took the relaxation's first steps, and DFT finished it. No distortion of lower symmetry was looked for, except any that an order of spins or orbitals brings, so the crystal may be unstable against one.", "The values with spin–orbit coupling rest on a further run, with no atom moved. All the others leave it out.", "The hull is built from a list of measured and predicted phases of these elements, in the same method. Most of those were relaxed by a learned potential and then loosely by DFT, which in a few left the potential's cell as it was.", "In our tests the cohesive energies of 22 transition metals missed by 0.4 eV per atom on average, and a compound carries its elements' errors in proportion.", "The states at the Fermi level are averaged over about 0.1 eV.", "The formation energy is relative to hcp Mg, fcc Ir and diamond Si."], "values": {"formation_energy_eV_per_atom": -0.556, "energy_above_hull_meV_per_atom": 11, "cohesive_energy_eV_per_atom": 5.1, "band_gap_eV": 0.0, "states_at_fermi_level_per_eV_per_atom": 0.26, "unenhanced_sommerfeld_coefficient_mJ_per_K2_per_mol_of_atoms": 0.61, "density_g_per_cm3": 7.42, "volume_Å3_per_atom": 15.26, "magnetic_order": "none", "formation_energy_with_spin_orbit_eV_per_atom": -0.551, "band_gap_with_spin_orbit_eV": 0.0, "states_at_fermi_level_with_spin_orbit_per_eV_per_atom": 0.27, "dimensions_of_bonding": 3, "is_polar": false, "nearest_neighbours_Å": {"Ir–Si": 2.47, "Mg–Ir": 2.56}, "neighbours": {"Mg": "3 Ir (1 at 2.56 and 2 at 2.71 Å) and 10 Si (4 at 2.89, 2 at 2.98 and 4 at 3.08 Å)", "Ir": "6 Si (2 at 2.47 and 4 at 2.49 Å) and 3 Mg (1 at 2.56 and 2 at 2.71 Å)", "Si": "3 Ir (1 at 2.47 and 2 at 2.49 Å), 3 Si (1 at 2.62 and 2 at 2.79 Å) and 5 Mg (2 at 2.89, 1 at 2.98 and 2 at 3.08 Å) [1 more Si at 2.97 Å]"}, "shortest_distances_of_other_pairs_Å": {"Mg–Mg": 3.79, "Ir–Ir": 3.79}, "lowest_mixture_of_other_formulas": [{"formula": "MgIrSi", "space_group": "Pnma", "share_of_atoms": 0.75, "formation_energy_eV_per_atom": -0.757, "structure_is_from": "OQMD"}, {"formula": "Si", "share_of_atoms": 0.25}], "energy_above_that_mixture_meV_per_atom": 11}, "structure": {"cell": {"a": 3.788, "b": 9.012, "c": 7.154}, "sites": [["Mg", "4c", 0, 0.0716, 0.25], ["Ir", "4c", 0, 0.7872, 0.25], ["Si", "8f", 0, 0.3584, 0.0426]], "relaxed_in": "r²SCAN", "before_relaxation": {"source": "a guess, made by putting other elements into a known structure and scaling its cell", "space_group": "Cmcm", "cell": {"a": 3.817, "b": 9.061, "c": 7.296}, "sites": [["Mg", "4c", 0, 0.0744, 0.25], ["Ir", "4c", 0, 0.7881, 0.25], ["Si", "8f", 0, 0.36, 0.0434]]}}, "notes_on_the_results": {"notes": ["Another structure of this formula, one from Alexandria in space group Cmcm too but with its atoms arranged differently, lies 49 meV per atom above the crystal.", "No moments survive from a start with parallel spins."]}, "run_times": {"relaxation_and_ground_state": ["The learned potential PET-MAD, first guess at the structure, which DFT may not use (8 atoms): 16 s on 4 vCPUs (AMD EPYC).", "r²SCAN single point, 4 runs (8 atoms): from 7 s (288 k-points, light settings) to 17 s (800 k-points) on 4 vCPUs (AMD EPYC), summing to 46 s.", "r²SCAN relaxation, 2 runs (8 atoms): 9 s (400 k-points, 8 steps) and 13 s (800 k-points, 6 steps) on 16 vCPUs (AMD EPYC).", "r²SCAN single point with band energies (8 atoms, 432 k-points, bands at 327 k-points): 8 s on 16 vCPUs (AMD EPYC).", "r²SCAN single point with density of states (8 atoms, 144 k-points, 1,152-point k-mesh for the density of states): 10 s on 4 vCPUs (AMD EPYC).", "r²SCAN+SOC single point with density of states (8 atoms, 144 k-points, 1,152-point k-mesh for the density of states): 14 s on 16 vCPUs (AMD EPYC).", "Together these used 17 vCPU-minutes."]}}